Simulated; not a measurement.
{"formula": "TaNi4Pd", "space_group": "F-43m", "property": "surface energy and work function", "of": {"face": "(1 1 1)", "terminations": ["Pd, with Ni at 0.47 Å beneath it as cut", "3 Ni, with Ta at 1.43 Å beneath it as cut"]}, "method": {"name": "r²SCAN on a slab", "program": "dft", "known_error": "In our r²SCAN tests on four faces of Fe and Ni, work functions were 0.25 to 1.0 eV too low, and Fe's mean surface energy matched measurement; other magnets' are untested."}, "notes": ["The slab was started in the crystal's magnetic order, and no other was tried at the face.", "The surface stress is rough: in our test on one face of a metal, it went from 0.8 to 1.9 N/m with the mesh and the thickness.", "The cut breaks 31.7 Ni–Pd (2.74 Å), 15.8 Ni–Ni (2.33 Å), 15.8 Ta–Ni (2.74 Å) and 5.3 Ta–Pd (2.86 Å) bonds per nm², for the two new faces together.", "The slab's two sides differ, so its energy and stress are their means, and any pair of numbers is in the order of the terminations.", "The slab is bare and stoichiometric. A learned potential (PET-OMat) chose its cut and starting positions, from which r²SCAN relaxed it, with its middle held. A reconstruction may have been missed, and no other thickness was tried.", "The values leave out spin–orbit coupling."], "caution": "Some of these results are doubtful; see the notes after them.", "values": {"mean_surface_energy_J_per_m2": 2.55, "work_function_eV": [5.07, 4.92], "mean_tensile_surface_stress_averaged_over_directions_N_per_m": 2.4, "outer_atoms_move_out_from_slab_middle_A": [{"Pd": -0.15}, {"Ni": -0.03}]}, "structure": {"cell": {"a": 6.616}, "sites": [["Ta", "4a", 0, 0, 0], ["Ni", "16e", 0.6247, 0.6247, 0.6247], ["Pd", "4c", 0.25, 0.25, 0.25]], "relaxed_in": "r²SCAN", "starting_structure": "a calculated one from the Alexandria database", "slab": {"atoms": 18, "thickness_A": 11.5, "surface_cell": {"a": 4.68, "b": 4.68, "gamma": 120.0}}}, "ground_state": {"method": "r²SCAN", "program": "dft", "energy_above_hull_meV_per_atom": 0, "magnetic_order": "ferromagnetic", "kind_of_order_is_decided_in_this_method": false}, "notes_on_the_results": {"notes": ["Those differ slightly, which adds to the error of any difference between the runs, and can by itself fail a check.", "The remaining notes are on the crystal's structure and ground state.", "The magnetic order is undecided, since the lowest states are too close to rank with confidence. DFT often gives a metal weak moments that the real one lacks, so this one's may not be real."]}, "run_times": {"this_property": ["The learned potential PET-OMat, first guess at the structure, which DFT may not use (6 atoms): 7 s on 4 vCPUs (AMD EPYC).", "The learned potential PET-OMat, screening and relaxations of candidate slabs, 3 runs (at most 96 atoms): from 58 s (1 face) to 2.2 min (7 faces) on 16 vCPUs (AMD EPYC), summing to 4.3 min.", "r²SCAN relaxation in a fixed cell, with its SCF unconverged (18 atoms, 64 k-points, spin-polarised, cell with vacuum): 6.8 min on 16 vCPUs (Intel Xeon).", "r²SCAN relaxation in a fixed cell (18 atoms, 64 k-points, spin-polarised, cell with vacuum, 4 steps): 20 min on 16 vCPUs (Intel Xeon).", "r²SCAN single point, 6 runs (spin-polarised): from 63 s (18 atoms, 144 k-points, cell with vacuum) to 4.6 min (48 atoms, 81 k-points, cell with vacuum) on 16 vCPUs (Intel Xeon), summing to 17 min.", "r²SCAN single point, 3 runs (6 atoms, spin-polarised): from 3.4 min (2,448 k-points) to 8.2 min (3,024 k-points) on 4 vCPUs (Intel Xeon), summing to 16 min.", "r²SCAN relaxation in a fixed cell, 4 runs (spin-polarised, cell with vacuum): from 2.9 min (30 atoms, 48 k-points, 4 steps) to 5.1 min (48 atoms, 36 k-points, 4 steps) on 16 vCPUs (Intel Xeon), summing to 15 min.", "Together these used 18 vCPU-hours.", "These runs were for 5 cuts of its faces together."]}}